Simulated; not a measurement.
{"formula": "InGaAs2", "space_group": "I-42d", "property": "core-level shift in X-ray photoemission", "of": {"line": "Ga 2p", "reference": "gallium, in space group 64"}, "method": {"name": "r²SCAN without spin–orbit coupling, with a core electron taken out of one atom in a supercell of 64 atoms, and the valence electrons relaxed (ΔSCF). Our own script subtracts the reference crystal's result", "program": "VASP 6.6.1, with our DFT code and pydefect 0.10.1 for a charged supercell's images", "known_error": "In our tests on 31 lines of mostly covalent crystals with a gap and no oxygen or halogen, it missed the measured shifts by 0.3 eV on average, usually too high, and by about 0.9 in diamond, AlN and ZnS, while in ionic oxides most shifts were about 1 eV too high."}, "notes": ["The hole leaves the supercell charged. The screening part includes a correction of +0.14 eV for its periodic images, with the electrons' permittivity of 12.2 to 12.3 that our DFT code gives in r²SCAN.", "Counted from the valence band's top, as the known error's measurements of such crystals are too, a shift tells as much of that top as of the atom's charge. Counted from the Fermi level, as most spectra are, the line would lie higher by up to that top's real distance from the conduction band. The top is r²SCAN's, whose error differs between kinds of state, so a small shift between two crystals with unlike tops may be the functional's.", "A positive shift is a higher binding energy than the reference's. The initial-state part is from the level's depth in the ground state, and the screening part is positive where the hole is screened less well than in the reference. Satellites, vibrations and surfaces are left out.", "The level's depth is from the crystal's own cell, and the screening part from two runs of the supercell with the same settings, with the hole and without. There the hole's atom is a species of its own, and the others may have softer PAW files.", "The reference was calculated at its measured structure.", "The remaining notes are on the crystal's structure and ground state.", "Only estimates put some other structures of this formula higher, so one may still be lower. They rest partly on a stored DFT result in VASP's r²SCAN+rVV10, shifted by a fit to the scale of our DFT code's r²SCAN+rVV10, and partly on a structure that a learned potential relaxed, and DFT didn't."], "caution": "The crystal's structure or ground state is in some doubt; see the notes after the results.", "structure": {"cell": {"a": 5.875, "c": 11.654}, "sites": [["In", "4a", 0, 0, 0], ["Ga", "4b", 0, 0, 0.5], ["As", "8d", 0.2757, 0.25, 0.125]], "relaxed_in": "r²SCAN+rVV10", "starting_structure": "a calculated one from the Alexandria database"}, "values": {"binding_energy_from_the_valence_band_top_eV": 1116.62, "binding_energy_shift_eV": 0.22, "initial_state_part_eV": -0.35, "screening_part_eV": 0.57, "counted_from": "the valence band's top", "reference_counted_from": "the Fermi level"}, "ground_state": {"method": "r²SCAN+rVV10", "program": "our DFT code", "energy_above_hull_meV_per_atom": 8, "magnetic_order": "none"}, "notes_on_the_results": {"notes": ["The remaining notes are on the crystal's structure and ground state.", "At its size, the gap in r²SCAN+rVV10 is typically 20 to 40% too narrow, by our tests, and can be under half the real one."]}, "run_times": {"this_property": ["Our DFT code, r²SCAN DFPT permittivity and Born charges with their ground state (8 atoms, 144 k-points, further k-points of its own for the field's response): 78 s on 16 vCPUs (AMD EPYC).", "pydefect, image-charge correction: 2 s on 4 vCPUs (AMD EPYC).", "Its runs, timed or not, include those on its reference."]}}